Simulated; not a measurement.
{"formula": "InGaP2S8", "space_group": "P222", "property": "piezoelectric response", "method": {"name": "r²SCAN+rVV10, from the Berry phases and stresses of strained cells, the Born charges and the vibrations at Γ, at 0 K, with the response to a field in r²SCAN", "program": "dft", "known_error": "In our tests of r²SCAN on three crystals like wurtzite, d₃₃ was 2 to 20% from the measured one, and a soft crystal's coefficients, or those whose electrons' and atoms' parts largely cancel, can be much further off."}, "notes": ["The coefficients are the independent ones of one domain, in Voigt's notation, with x along a and y in the plane of a and b. e is for a held strain, and d for a free crystal. Both change sign in the inverted crystal.", "The remaining notes are on the crystal's structure and ground state.", "The gap in r²SCAN+rVV10 is typically 20 to 30% too narrow, by our tests."], "values": {"largest_longitudinal_e_C_per_m2": null, "largest_longitudinal_d_pC_per_N": null, "largest_shear_d_pC_per_N": null, "size_of_hydrostatic_d_pC_per_N": null, "largest_longitudinal_g_mV_m_per_N": null, "largest_thickness_coupling_k2_percent": null, "largest_shear_thickness_coupling_k2_percent": null, "largest_clamped_film_e31f_C_per_m2": null, "largest_harvesting_figure_GPa": null, "e_C_per_m2": null, "d_pC_per_N": null}, "structure": {"cell": {"a": 5.743, "b": 6.104, "c": 9.228}, "sites": [["In", "1a", 0, 0, 0], ["Ga", "1g", 0, 0.5, 0.5], ["P", "1c", 0, 0.5, 0], ["P", "1h", 0.5, 0.5, 0.5], ["S", "4u", 0.2103, 0.2975, 0.1236], ["S", "4u", 0.278, 0.299, 0.6149]], "relaxed_in": "r²SCAN+rVV10", "starting_structure": "a calculated one, made by putting other elements into a structure from the Materials Project or the Crystallography Open Database and relaxing it with the learned potential PET-OMat"}, "ground_state": {"method": "r²SCAN+rVV10", "program": "dft", "energy_above_hull_meV_per_atom": 80, "magnetic_order": "none"}, "notes_on_the_results": {"notes": ["No reliable coefficients were found. With the atoms free, the lowest eigenvalue of the elastic constants, which counts a shear's constant twice, is −1.9 GPa, so in this method the structure is mechanically unstable. The lowest eigenvalue belongs to the strain ε₆, with x along a and y in the plane of a and b. What the strained cells gave in r²SCAN+rVV10 follows. Those numbers are for a cell that is held in this shape, and don't count as results. Elastic constants, with the atoms free and no field: C₁₁ = 67.7, C₁₂ = 0.0, C₁₃ = 7.4, C₂₂ = 64.5, C₂₃ = 5.7, C₃₃ = 10.5, C₄₄ = 1.6, C₅₅ = 5.4 and C₆₆ = −1.0 GPa. Piezoelectric stress coefficients, with x along a and y in the plane of a and b: e₁₄ = 0.07, e₂₅ = 0.02 and e₃₆ = 0.01 C/m²."]}, "run_times": {"this_property": ["r²SCAN+rVV10 finite-difference Γ-point phonons with their ground state (12 atoms, 75 k-points): 1.7 min on 16 vCPUs (AMD EPYC).", "r²SCAN DFPT permittivity and Born charges with their ground state (12 atoms, 75 k-points, further k-points of its own for the field's response): 29 s on 4 vCPUs (Intel Xeon 6975P-C).", "r²SCAN+rVV10 single point with Berry-phase polarisation, 7 runs (12 atoms, 60 k-points): 12 to 18 s each on 4 vCPUs (AMD EPYC), summing to 1.8 min.", "Together these used 37 vCPU-minutes."]}}